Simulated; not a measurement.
{"formula": "Rb2KWF6", "space_group": "Fm-3m", "property": "electric field gradients and quadrupole couplings", "method": {"name": "r²SCAN+U (U = 3 eV on W)", "program": "dft", "known_error": "In our tests on 74 crystals, none a known magnet or with a U, 83 quadrupole couplings lay typically 10% from the measured ones, but small ones can be far off, and in four salts with nearly degenerate d orbitals Fe's Mössbauer splittings were mostly 1.6 to 3 times too large."}, "notes": ["The gradients are for atoms at rest. Vzz is the tensor's principal value of largest size.", "Spin–orbit coupling is left out, which can move the gradients at and beside W. In our tests it moved some heavy elements' by next to nothing, and Bi's in Bi₂Se₃ by over half.", "The gradients are those of the magnetic state, whose order, uneven filling of the orbitals or slight distortion can give a site a gradient or an asymmetry that the structure's symmetry forbids. Where it makes a site's atoms differ, the largest is given.", "The remaining notes are on the crystal's structure and ground state.", "The gap in r²SCAN+U may be too narrow, but a U on Mo or W can also open a gap in a crystal that is really a metal.", "The magnetic orders were compared without spin–orbit coupling, which is strong on W, and can change which is lowest.", "r²SCAN+U can choose the wrong magnetic order, or give one to a crystal that really has none."], "caution": "The crystal's structure or ground state is in some doubt; see the notes after the results.", "values": {"sites": {"Rb": {"Vzz_1e21_V_per_m2": 0.0}, "K": {"Vzz_1e21_V_per_m2": 0.0}, "W": {"Vzz_1e21_V_per_m2": 0.0}, "F": {"Vzz_1e21_V_per_m2": 6.46, "asymmetry": 0.0, "Vzz_axis": "along ⟨100⟩ (towards a neighbouring W)"}}}, "structure": {"cell": {"a": 9.1}, "sites": [["Rb", "8c", 0.25, 0.25, 0.25], ["K", "4a", 0, 0, 0], ["W", "4b", 0.5, 0.5, 0.5], ["F", "24e", 0.2726, 0, 0]], "relaxed_in": "r²SCAN+U (U = 3 eV on W)", "starting_structure": "a calculated one from the Alexandria database"}, "ground_state": {"method": "r²SCAN+U", "program": "dft", "energy_above_hull_meV_per_atom": 10, "magnetic_order": "ferromagnetic", "kind_of_order_is_decided_in_this_method": false}, "notes_on_the_results": {"notes": ["Among the atoms of F, Vzz lies along 3 different directions.", "By Löwdin's projections, F's p orbital along the axis of Vzz holds 1.84 electrons, and the two across it 1.95 each on average. These counts move charge from anions to cations, so they compare only between sites with like neighbours, and to about 0.03 electron. In our tests an imbalance of under 0.2 electron followed the gradient poorly.", "The remaining notes are on the crystal's structure and ground state.", "The lowest calculated mixture of competing phases rests on the fitted energy of W, with which that metal's compounds are usually off by 0.1 eV for each of its atoms, and seldom by over 0.3. Alloys and other metal-rich compounds of W are left out in r²SCAN+U, and one of them might lower the mixture.", "The magnetic order is undecided, since the lowest states are too close to rank with confidence.", "The gap depends on the order: in r²SCAN+U and on the same k-points, another state, with opposed spins and no net moment, has a gap that is 0.13 eV wider."]}, "run_times": {"this_property": ["r²SCAN+U single point with electric field gradients (10 atoms, 6×6×6 k-mesh, spin-polarised): 25 s on 4 vCPUs (Intel Xeon).", "r²SCAN+U single point (10 atoms, 6×6×6 k-mesh, spin-polarised): 18 s on 4 vCPUs (Intel Xeon).", "Together these used 2.9 vCPU-minutes."]}}